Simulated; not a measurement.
{"formula": "Ag3In2Sn2", "space_group": "C2/m", "property": "optical response and colour of a metal", "method": {"name": "r²SCAN", "program": "dft", "known_error": "In our tests on 21 metals, its reflectance near 633 nm missed the measured one by 4 percentage points in the median, but by 19 to 28 in copper, TiN and AuAl₂, and in an earlier test by 38 in VN."}, "notes": ["The spectrum is that of independent particles, without local fields or spin–orbit coupling. The free electrons' damping isn't calculated, but taken as 0.1 eV. The transitions between bands are smeared by 0.1 eV, and their lifetimes, which would smooth peaks and dips, are left out.", "A reflectance is a flat surface's at normal incidence, and the colour is that of its mirror reflection in daylight. They and ε are means over polarisations. The film is free-standing and has that mean ε, and the sunlight is AM1.5G. The sphere is far smaller than the wavelength, and a value for a range is a mean over photon energy.", "r²SCAN puts the filled d bands of Ag too high, so any transitions from them begin too low, in a true metal by some tenths of an eV.", "The lowest plasmon is taken as the first energy at which ε₁ rises through zero with an ε₂ under 2, or under 5 if that zero is sharp. The strongest peak of energy loss can lie far higher. Over 8 eV ε₁ often grazes zero, so the plasmon can be many eV wide, and another zero could have counted. Its energy hasn't been tested against measurement.", "The remaining notes are on the crystal's structure and ground state.", "r²SCAN puts grey tin, the reference for Sn, about 0.1 eV per atom too far below white tin, the metal (against the real difference in Mehl et al., arXiv:2010.07168). So a metal's formation energy can be about 0.1 eV too high for each Sn atom, as our fit to measured intermetallics also finds, with a wide scatter. That changes its energy above the hull only where elemental Sn is a competing phase."], "structure": {"cell": {"a": 13.757, "b": 4.784, "c": 5.229, "beta": 109.19}, "sites": [["Ag", "2a", 0, 0, 0], ["Ag", "4i", 0.2649, 0, 0.3566], ["In", "4i", 0.1135, 0, 0.6239], ["Sn", "4i", 0.3738, 0, 0.9582]], "relaxed_in": "r²SCAN", "starting_structure": "a calculated one from the Alexandria database"}, "values": {"unscreened_plasma_energy_of_free_electrons_eV": 5.84, "least_unscreened_plasma_energy_over_polarisations_eV": 5.53, "polarisation_of_plasmon_and_onset": "none, as they are those of the mean ε", "lowest_plasmon_eV": 11.51, "interband_onset_eV": null, "reflectance_percent": {"450 nm": 70, "550 nm": 73, "633 nm": 75, "650 nm": 76}, "permittivity_at_633_nm": {"ε1": -20, "ε2": 22}, "interband_ε2": {"0.5 eV": 90, "0.75 eV": 81, "1 eV": 65, "1.25 eV": 42, "1.5 eV": 34, "2 eV": 20, "3 eV": 11, "5 eV": 2.7}, "plasmonic_quality_−ε1/ε2_at_633_nm": 0.92, "colour_CIELAB": {"L*": 88, "a*": 1, "b*": 2, "C*": 2}, "sunlight_absorbed_by_an_opaque_piece_percent": 24, "daylight_through_a_10_nm_film_percent": 19, "width_of_hyperbolic_range_eV": 0.0, "absorption_of_a_small_sphere_in_water_um2_per_um3": {"400 to 700 nm": 12, "700 to 1350 nm": 2.6}, "mean_interband_ε2_from_800_to_2500_nm": 61}, "ground_state": {"method": "r²SCAN", "program": "dft", "energy_above_hull_meV_per_atom": 107, "magnetic_order": "none"}, "notes_on_the_results": {"notes": ["The free electrons' plasma energy is 5.84 eV (6.1 at 33° from a, 5.8 along b and 5.5 at 14° from c). With the transitions between bands, the lowest plasmon lies at 11.51 eV, where the mean ε₁ rises through zero and ε₂, with the free electrons' part, is 0.76.", "The mean ε₂ of the transitions between bands is already over 1 at 0.3 eV, the lowest energy that is looked at, so no onset is given. A clear window, in which it stays under 1 just above the plasmon, is looked for only where the plasmon lies under 5 eV.", "At 633 nm, depending on the polarisation, the reflectance runs from 74 to 77%, a contrast of 3 points.", "The absorption of a small sphere of it in water has no strong, clear peak between 0.5 and 5 eV, but rises to 188 μm² per μm³ by 5 eV. The sphere's plasmon needs ε₁ near −3.5 and a small ε₂."]}, "run_times": {"this_property": ["r²SCAN single point with independent-particle optics (7 atoms, 392 k-points, 196-point k-mesh for the optics, 103 bands, k·p interpolation between the k-points): 73 s on 4 vCPUs (AMD EPYC)."]}}